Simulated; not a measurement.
{"formula": "Y2ScIr2", "space_group": "P4/mbm", "property": "optical response and colour of a metal", "method": {"name": "r²SCAN", "program": "dft", "known_error": "In our tests on 21 metals, its reflectance near 633 nm missed the measured one by 4 percentage points in the median, but by 19 to 28 in copper, TiN and AuAl₂, and in an earlier test by 38 in VN."}, "notes": ["The spectrum is that of independent particles, without local fields or spin–orbit coupling. The free electrons' damping isn't calculated, but taken as 0.1 eV. The transitions between bands are smeared by 0.1 eV, and their lifetimes, which would smooth peaks and dips, are left out.", "A reflectance is a flat surface's at normal incidence, and the colour is that of its mirror reflection in daylight. They and ε are means over polarisations. The film is free-standing and has that mean ε, and the sunlight is AM1.5G. The sphere is far smaller than the wavelength, and a value for a range is a mean over photon energy. The dip is the lowest clear local minimum from 390 to 750 nm, and its place is only rough.", "The lowest plasmon is taken as the first energy at which ε₁ rises through zero with an ε₂ under 2, or under 5 if that zero is sharp. The strongest peak of energy loss can lie far higher. Over 8 eV ε₁ often grazes zero, so the plasmon can be many eV wide, and another zero could have counted. Its energy hasn't been tested against measurement."], "values": {"unscreened_plasma_energy_of_free_electrons_eV": 2.81, "polarisation_of_plasmon_and_onset": "none, as they are those of the mean ε", "lowest_plasmon_eV": 11.9, "interband_onset_eV": null, "reflectance_percent": {"450 nm": 55, "550 nm": 53, "633 nm": 55, "650 nm": 56}, "permittivity_at_633_nm": {"ε1": 0.14, "ε2": 22}, "dip_in_reflectance": {"wavelength_nm": 560, "reflectance_percent": 52}, "interband_ε2": {"0.5 eV": 43, "0.75 eV": 56, "1 eV": 41, "1.25 eV": 33, "1.5 eV": 32, "2 eV": 21, "3 eV": 15, "5 eV": 6.7}, "colour_CIELAB": {"L*": 78, "a*": 0, "b*": -1, "C*": 1}, "sunlight_absorbed_by_an_opaque_piece_percent": 42, "daylight_through_a_10_nm_film_percent": 21, "width_of_hyperbolic_range_eV": 0.0, "absorption_of_a_small_sphere_in_water_um2_per_um3": {"400 to 700 nm": 13, "700 to 1350 nm": 4.3}, "mean_interband_ε2_from_800_to_2500_nm": 41}, "structure": {"cell": {"a": 7.197, "c": 4.18}, "sites": [["Y", "4g", 0.1725, 0.6725, 0], ["Sc", "2b", 0, 0, 0.5], ["Ir", "4h", 0.3671, 0.8671, 0.5]], "relaxed_in": "r²SCAN", "starting_structure": "a calculated one from the Open Quantum Materials Database"}, "ground_state": {"method": "r²SCAN", "program": "dft", "energy_above_hull_meV_per_atom": 97, "magnetic_order": "none"}, "notes_on_the_results": {"notes": ["The mean ε₁ first rises through zero at 0.44 eV, but with an ε₂ of 56 that is too damped to count as a plasmon. The lowest zero that is sharp, or has little loss, is the plasmon at 11.90 eV.", "Up to 8 eV, the mean ε₂ of the transitions between bands has a local peak of 57 at 0.8 eV. It is already over 1 at 0.3 eV, the lowest energy that is looked at, so no onset is given. A clear window, in which it stays under 1 just above the plasmon, is looked for only where the plasmon lies under 5 eV.", "At 633 nm, by axis, ε is 1.5 + 22i across c and −2.5 + 22i along c. Depending on the polarisation, it reflects 54% across c and 57% along c, a contrast of 3 points.", "The absorption of a small sphere of it in water has no strong, clear peak between 0.5 and 5 eV, but rises to 80 μm² per μm³ by 5 eV. The sphere's plasmon needs ε₁ near −3.5 and a small ε₂.", "From 1.45 eV to 1.80 eV, ε₁ is negative for one polarisation and positive for another, and that is the widest of several such stretches. But to count as hyperbolic it has to be larger in size than ε₂ in both, and no such range is 0.05 eV wide. Within that stretch it comes nearest at 1.64 eV, where ε is −6.0 + 27i across c and 11 + 30i along c."]}, "run_times": {"this_property": ["r²SCAN single point with independent-particle optics (10 atoms, 252 k-points, 63-point k-mesh for the optics, 180 bands, k·p interpolation between the k-points): 41 s on 4 vCPUs (AMD EPYC)."]}}